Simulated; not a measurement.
{"series": "H in the O vacancy + H on a nearby anion → the vacancy + H₂, in a cell of charge +2, at the vacancy that O109 leaves in a stack of amorphous Al₂O₃ on amorphous InGa₃Zn₂O₈, and in stacks made from the same glass, by the channel's share of In among In and Ga", "what_changes": "the channel's share of In among In and Ga, and with it the glass's own bonds and built-in field, as it rearranged when its cations were replaced. So a change between members is partly an accident of this small cell, and needn't have the sign of the mean over a film", "about": "These values are gathered from the members' own records, and the series may have further members that aren't given here. A pair of members is compared in the methods that have both. The methods disagree on it if two put it in opposite orders, each by more than any stated margin, and it's otherwise too close to tell if one is within that margin. Signs are counted likewise. A percentage is null where the mean size is within the margin. Agreement between methods doesn't show that they're right.", "quantities": [{"quantity": "the barrier from the start, in eV", "methods_and_checks": ["Plane-wave PAW DFT, with waves that fade out about a cutoff of 510 eV and end at 561, the one k-point (¼, ¼, ¼) and 0.01 eV of Gaussian smearing. A learned potential proposed each route, and r²SCAN and HSE06 each relaxed its ends and its elastic band, unless a member's note says otherwise. The other hybrids are single points on HSE06's path, and the other functionals on r²SCAN's. Each member has its own lowest route, so the partner atoms can differ, as well as what the series changes. A route has a start and an end. Each is this route's own local minimum, with the reactants or the products side by side, and their lowest form can lie well under it. Against 10 measured activation energies of H₂'s reaction with dangling bonds and of the H's loss, with zero-point terms, HSE06 was 0.35 eV off on average (16% of their size). That missed our marks, but beat predicting no change between like cases. The others' mean misses were: HISS 0.36 eV (17%), r²SCAN 0.39 eV (18%). At the Si and Ge of a channel, its barriers counted from H₂ in the gas were on average 0.33 eV too low (21%), and its energies to free an H atom 0.48 eV too high (18%). Some of the measured barriers count from H₂ dissolved in the oxide, which could move that first error by 0.1 eV (6%) either way. Those are all in Si, SiGe, SiC or SiO₂, and no other material's, passivant's or step's energy was checked."], "members": [{"member": "25%: a vacancy of O, with amorphous InGa₃Zn₂O₈", "note": "In HSE06 the program warned that an end may lie above its minimum, which would make the barrier from it too low. In HSE06 and r²SCAN an atom over 5 Å away moves by over 0.4 Å between the ends, so the energies may include a change in the stack itself. In r²SCAN the top is that of the reactants' approach, and O120–H272 breaks between later images, so no rates are given. In r²SCAN another route's start, with the reactants placed otherwise, lies 0.78 eV under this one's, so the barrier from there is that much higher. The two paths differ in whether Ga24–O132, Ga15–O203, Ga24–O110 and Ga34–O135 change, so some of the functionals' spread may come from that.", "HSE06": 0.1, "HISS": 0.07, "r²SCAN": 0.19}, {"member": "50%: a vacancy of O, with amorphous InGaZnO₄", "note": "In r²SCAN the program warned that an end may lie above its minimum, which would make the barrier from it too low. In r²SCAN another route's start, with the reactants placed otherwise, lies 0.45 eV under this one's, so the barrier from there is that much higher. In r²SCAN another route's end, with the products placed otherwise, lies 0.36 eV under this one's, so the barrier from there is that much higher. The two paths differ in whether Zn52–O126, O97–Al187 and Zn52–O265 change, so some of the functionals' spread may come from that.", "HSE06": 1.27, "HISS": 1.45, "r²SCAN": 1.12}, {"member": "75%: a vacancy of O, with amorphous In₃GaZn₂O₈", "note": "In HSE06 and r²SCAN an atom over 5 Å away moves by over 0.4 Å between the ends, so the energies may include a change in the stack itself. In r²SCAN another route's end, with the products placed otherwise, lies 0.16 eV under this one's, so the barrier from there is that much higher.", "HSE06": 1.41, "HISS": 1.58, "r²SCAN": 1.33}], "agreement": {"margin": 0.05, "all methods": {"on_each_member's_sign": {"agree": 3, "disagree": 0}, "on_each_pair's_order": {"agree": 3, "disagree": 0}}, "HISS against HSE06": {"on_each_member's_sign": {"agree": 3, "disagree": 0}, "on_each_pair's_order": {"agree": 3, "disagree": 0}, "mean_difference": 0.107, "mean_absolute_difference_as_percent_of_the_mean_size": 13.7, "mean_absolute_difference_in_changes_between_members_as_percent_of_their_mean_size": 16.0}, "r²SCAN against HSE06": {"on_each_member's_sign": {"agree": 3, "disagree": 0}, "on_each_pair's_order": {"agree": 3, "disagree": 0}, "mean_difference": -0.0467, "mean_absolute_difference_as_percent_of_the_mean_size": 11.5, "mean_absolute_difference_in_changes_between_members_as_percent_of_their_mean_size": 18.3}}}, {"quantity": "the reverse barrier, in eV", "methods_and_checks": ["Plane-wave PAW DFT, with waves that fade out about a cutoff of 510 eV and end at 561, the one k-point (¼, ¼, ¼) and 0.01 eV of Gaussian smearing. A learned potential proposed each route, and r²SCAN and HSE06 each relaxed its ends and its elastic band, unless a member's note says otherwise. The other hybrids are single points on HSE06's path, and the other functionals on r²SCAN's. Each member has its own lowest route, so the partner atoms can differ, as well as what the series changes. A route has a start and an end. Each is this route's own local minimum, with the reactants or the products side by side, and their lowest form can lie well under it. Against 10 measured activation energies of H₂'s reaction with dangling bonds and of the H's loss, with zero-point terms, HSE06 was 0.35 eV off on average (16% of their size). That missed our marks, but beat predicting no change between like cases. The others' mean misses were: HISS 0.36 eV (17%), r²SCAN 0.39 eV (18%). At the Si and Ge of a channel, its barriers counted from H₂ in the gas were on average 0.33 eV too low (21%), and its energies to free an H atom 0.48 eV too high (18%). Some of the measured barriers count from H₂ dissolved in the oxide, which could move that first error by 0.1 eV (6%) either way. Those are all in Si, SiGe, SiC or SiO₂, and no other material's, passivant's or step's energy was checked."], "members": [{"member": "25%: a vacancy of O, with amorphous InGa₃Zn₂O₈", "note": "In HSE06 the program warned that an end may lie above its minimum, which would make the barrier from it too low. In HSE06 and r²SCAN an atom over 5 Å away moves by over 0.4 Å between the ends, so the energies may include a change in the stack itself. In r²SCAN the top is that of the reactants' approach, and O120–H272 breaks between later images, so no rates are given. In r²SCAN another route's start, with the reactants placed otherwise, lies 0.78 eV under this one's, so the barrier from there is that much higher. The two paths differ in whether Ga24–O132, Ga15–O203, Ga24–O110 and Ga34–O135 change, so some of the functionals' spread may come from that.", "HSE06": 0.8, "HISS": 0.98, "r²SCAN": 0.87}, {"member": "50%: a vacancy of O, with amorphous InGaZnO₄", "note": "In r²SCAN the program warned that an end may lie above its minimum, which would make the barrier from it too low. In r²SCAN another route's start, with the reactants placed otherwise, lies 0.45 eV under this one's, so the barrier from there is that much higher. In r²SCAN another route's end, with the products placed otherwise, lies 0.36 eV under this one's, so the barrier from there is that much higher. The two paths differ in whether Zn52–O126, O97–Al187 and Zn52–O265 change, so some of the functionals' spread may come from that.", "HSE06": 0.22, "HISS": 0.31, "r²SCAN": 0.08}, {"member": "75%: a vacancy of O, with amorphous In₃GaZn₂O₈", "note": "In HSE06 and r²SCAN an atom over 5 Å away moves by over 0.4 Å between the ends, so the energies may include a change in the stack itself. In r²SCAN another route's end, with the products placed otherwise, lies 0.16 eV under this one's, so the barrier from there is that much higher.", "HSE06": 0.06, "HISS": 0.11, "r²SCAN": 0.06}], "agreement": {"margin": 0.05, "all methods": {"on_each_member's_sign": {"agree": 3, "disagree": 0}, "on_each_pair's_order": {"agree": 2, "disagree": 0, "too_close_to_tell": 1}}, "HISS against HSE06": {"on_each_member's_sign": {"agree": 3, "disagree": 0}, "on_each_pair's_order": {"agree": 3, "disagree": 0}, "mean_difference": 0.107, "mean_absolute_difference_as_percent_of_the_mean_size": 29.6, "mean_absolute_difference_in_changes_between_members_as_percent_of_their_mean_size": 17.6}, "r²SCAN against HSE06": {"on_each_member's_sign": {"agree": 3, "disagree": 0}, "on_each_pair's_order": {"agree": 2, "disagree": 0, "too_close_to_tell": 1}, "mean_difference": -0.0233, "mean_absolute_difference_as_percent_of_the_mean_size": 19.4, "mean_absolute_difference_in_changes_between_members_as_percent_of_their_mean_size": 28.4}}}, {"quantity": "the reaction energy, in eV", "methods_and_checks": ["Plane-wave PAW DFT, with waves that fade out about a cutoff of 510 eV and end at 561, the one k-point (¼, ¼, ¼) and 0.01 eV of Gaussian smearing. A learned potential proposed each route, and r²SCAN and HSE06 each relaxed its ends and its elastic band, unless a member's note says otherwise. The other hybrids are single points on HSE06's path, and the other functionals on r²SCAN's. Each member has its own lowest route, so the partner atoms can differ, as well as what the series changes. A route has a start and an end. Each is this route's own local minimum, with the reactants or the products side by side, and their lowest form can lie well under it. Against 10 measured activation energies of H₂'s reaction with dangling bonds and of the H's loss, with zero-point terms, HSE06 was 0.35 eV off on average (16% of their size). That missed our marks, but beat predicting no change between like cases. The others' mean misses were: HISS 0.36 eV (17%), r²SCAN 0.39 eV (18%). At the Si and Ge of a channel, its barriers counted from H₂ in the gas were on average 0.33 eV too low (21%), and its energies to free an H atom 0.48 eV too high (18%). Some of the measured barriers count from H₂ dissolved in the oxide, which could move that first error by 0.1 eV (6%) either way. Those are all in Si, SiGe, SiC or SiO₂, and no other material's, passivant's or step's energy was checked."], "members": [{"member": "25%: a vacancy of O, with amorphous InGa₃Zn₂O₈", "note": "In HSE06 the program warned that an end may lie above its minimum, which would make the barrier from it too low. In HSE06 and r²SCAN an atom over 5 Å away moves by over 0.4 Å between the ends, so the energies may include a change in the stack itself. In r²SCAN the top is that of the reactants' approach, and O120–H272 breaks between later images, so no rates are given. In r²SCAN another route's start, with the reactants placed otherwise, lies 0.78 eV under this one's, so the barrier from there is that much higher. The two paths differ in whether Ga24–O132, Ga15–O203, Ga24–O110 and Ga34–O135 change, so some of the functionals' spread may come from that.", "HSE06": -0.7, "HISS": -0.9, "r²SCAN": -0.68}, {"member": "50%: a vacancy of O, with amorphous InGaZnO₄", "note": "In r²SCAN the program warned that an end may lie above its minimum, which would make the barrier from it too low. In r²SCAN another route's start, with the reactants placed otherwise, lies 0.45 eV under this one's, so the barrier from there is that much higher. In r²SCAN another route's end, with the products placed otherwise, lies 0.36 eV under this one's, so the barrier from there is that much higher. The two paths differ in whether Zn52–O126, O97–Al187 and Zn52–O265 change, so some of the functionals' spread may come from that.", "HSE06": 1.04, "HISS": 1.13, "r²SCAN": 1.04}, {"member": "75%: a vacancy of O, with amorphous In₃GaZn₂O₈", "note": "In HSE06 and r²SCAN an atom over 5 Å away moves by over 0.4 Å between the ends, so the energies may include a change in the stack itself. In r²SCAN another route's end, with the products placed otherwise, lies 0.16 eV under this one's, so the barrier from there is that much higher.", "HSE06": 1.35, "HISS": 1.47, "r²SCAN": 1.27}], "agreement": {"margin": 0.05, "all methods": {"on_each_member's_sign": {"agree": 3, "disagree": 0}, "on_each_pair's_order": {"agree": 3, "disagree": 0}}, "HISS against HSE06": {"on_each_member's_sign": {"agree": 3, "disagree": 0}, "on_each_pair's_order": {"agree": 3, "disagree": 0}, "mean_difference": 0.00333, "mean_absolute_difference_as_percent_of_the_mean_size": 13.3, "mean_absolute_difference_in_changes_between_members_as_percent_of_their_mean_size": 15.6}, "r²SCAN against HSE06": {"on_each_member's_sign": {"agree": 3, "disagree": 0}, "on_each_pair's_order": {"agree": 3, "disagree": 0}, "mean_difference": -0.02, "mean_absolute_difference_as_percent_of_the_mean_size": 3.2, "mean_absolute_difference_in_changes_between_members_as_percent_of_their_mean_size": 4.9}}}]}